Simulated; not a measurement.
{"property": "how strain changes a hop's barrier", "host": "bixbyite Y2O3", "formula": "Y2O3", "defect": "an interstitial Ca", "symbol": "Ca_i", "method": "Plane-wave PAW DFT, in a supercell of 160 sites with one k-point away from Γ, Gaussian smearing of 0.01 eV and no symmetry, at 0 K and without vibrations, dispersion or spin–orbit coupling. The starts are the lowest form and the highest saddle of the lowest path for long-range travel that a search with elastic bands had found in r²SCAN, without strain and with an older build. r²SCAN relaxed the atoms to 0.005 eV/Å without strain, and to 0.01 at each strain of the series. The saddle, to twice those forces, came from a minimum-mode search that tested its curvature and order once but not its ends, and was mostly followed by relaxations across that mode and our own Newton steps along it. HSE06 and PBEsol each moved the atoms again, without strain. Each method has its own lattice and elastic constants, and its cutoff's middle is 570 eV in r²SCAN, 510 eV in HSE06 and 510 eV in PBEsol. Each relaxed cell was searched for lower electronic states. A strained one starts from the unstrained structure and magnetic order, so another form may come lower under strain. Dipoles come from the stress less the perfect supercell's, averaged over the defect's own symmetry. Charged formation energies have Kumagai and Oba's correction, with r²SCAN's static permittivity and its slope in the strain. Their dipoles take the band edge's own slope, in place of the program's estimated offset. A barrier is a plain difference of energies.", "known_error": "This kind missed its check against measurements. The main methods missed five measured migration volumes, all small, by 93% of their mean size on average. Only one was in a host with a gap, germanium, where r²SCAN has the right sign but over twice the size. No saddle's anisotropy was checked. A migration volume can depend on the supercell's size, mostly in oxides and Ge. In r²SCAN a larger supercell changed 13 of 77 migration volumes by over 10% and 0.5 Å³, with a median of 19% among those. Ten of them were among the 32 in oxides, and two among the five in Ge.", "definitions": "Strain and stress are positive in tension. The conventional cell's a lies along x and its b in the plane of x and y, and tensors are listed as xx, yy, zz, yz, xz and xy. The elastic dipole is minus the formation energy's slope in the strain, with the atoms' chemical potentials fixed. The relaxation volume is that energy's slope in the pressure, where 1 Å³ is 6.24 meV/GPa. It's the crystal's change of volume at a fixed number of sites. An atom's listed neighbours are only its nearest, and may leave out bonds that are over about a tenth longer. A charged defect's values depend on where its electrons go, and have the Fermi level tied to the valence band's top unless they name the conduction band. Where a strain splits either edge, dipoles and slopes take its mean. The barrier is the saddle's energy over the lowest form's, which needn't lie beside it, and leaves out the defect's formation. The migration dipole is the saddle's less the mean over the lowest form's orientations, and a positive migration volume means that pressure raises the barrier. Under biaxial strain the crystal is a film on the named plane with a free face, and under uniaxial stress a bar along the named direction with free sides, both by linear elasticity. Slopes are for the printed orientation under each equivalent plane or direction. The series takes at each sign the one that lowers the energy most, as if the defect could turn, and does so for the form and the saddle separately, so it gives the easiest copy of this hop, which needn't be enough for long-range travel. The barrier's slopes hold only while a strain splits the lowest form's orientations by less than kT.", "notes": ["This charge needn't be the stable one at a given Fermi level.", "The series changes the barrier by more than the margin at which the search met another form. No such rival was strained, so at the larger strains this needn't be the barrier to travel.", "At a biaxial strain of +2% in r²SCAN, the saddle may have changed its form, as an atom moved 0.34 Å."], "host_crystal": {"space_group": "Ia-3", "a_b_c_Å": {"r²SCAN": [10.609, 10.609, 10.609], "HSE06": [10.587, 10.587, 10.587], "PBEsol": [10.544, 10.544, 10.544]}, "volume_per_atom_Å3": {"r²SCAN": 14.93, "HSE06": 14.83, "PBEsol": 14.65}, "bulk_modulus_GPa": {"r²SCAN": 149, "HSE06": 149, "PBEsol": 149}, "elastic_constants_in_r²SCAN_GPa": {"C11": 223, "C12": 112, "C44": 75}, "band_gap_eV": {"r²SCAN": 4.67, "HSE06": 5.69, "PBEsol": 4.12}, "gap_under_pressure_meV_per_GPa": {"r²SCAN": 27.2, "HSE06": 28.9, "PBEsol": 25.6}}, "lowest_form": {"charge": 2, "net_spin_μB": 0, "structure_in_r²SCAN": {"point_group_within_0.1_Å": "3", "in_words": "One Ca lies between the sites, with 6 O at 2.27 to 2.37 Å and 4 Y at 2.78 to 2.79 Å. The host's other largest moves are Y by 0.51 Å.", "nearest_atoms_Å": ["Ca 0.00 0.00 0.00", "O 0.02 0.10 2.27", "O -2.27 0.02 -0.10", "O 0.10 -2.27 -0.02", "O 0.06 2.36 0.26", "O -0.26 0.06 -2.36", "O 2.36 -0.26 -0.06", "Y 1.48 -1.47 -1.83", "Y -1.47 1.83 -1.48", "Y 1.83 1.48 1.47", "Y -1.61 -1.61 1.61"]}, "Bader_charges_and_volumes_in_r²SCAN": "Ca +1.46 e and 10.4 Å³; the perfect host's O -1.47 e and 16.2 Å³; the perfect host's Y +2.21 e and 12.9 Å³", "elastic_dipole_eV": {"r²SCAN": [9.8, 9.8, 9.8, -0.7, -0.7, 0.7], "HSE06": [10.0, 10.0, 10.0, -0.7, -0.7, 0.7], "PBEsol": [9.7, 9.7, 9.7, -0.7, -0.7, 0.7]}, "relaxation_volume_Å3": {"r²SCAN": 10.5, "HSE06": 10.8, "PBEsol": 10.5}, "relaxation_volume_with_the_Fermi_level_at_the_conduction_band_Å3": {"r²SCAN": 19.2, "HSE06": 20.0, "PBEsol": 18.7}}, "saddle": {"charge": 2, "net_spin_μB": 0, "structure_in_r²SCAN": {"point_group_within_0.1_Å": "1", "in_words": "One Ca lies between the sites, with 3 O at 2.06 to 2.15 Å, 1 O at 2.58 Å and 4 Y at 2.80 to 2.99 Å. The host's other largest moves are Y by 0.80 Å, O by 0.43 Å and O by 0.31 Å.", "nearest_atoms_Å": ["Ca 0.00 0.00 0.00", "O -1.67 1.19 -0.23", "O 0.69 0.97 1.76", "O 1.26 -1.62 -0.64", "O -1.62 -1.78 -0.92", "Y -0.56 -0.83 -2.61", "Y 2.56 -0.57 1.10", "Y -0.44 2.83 0.77", "Y -0.30 -2.89 0.69", "O 0.85 -2.00 -3.63"]}, "Bader_charges_and_volumes_in_r²SCAN": "Ca +1.43 e and 11.4 Å³", "elastic_dipole_eV": {"r²SCAN": [17.4, 19.1, 8.4, 4.8, 2.1, -6.8], "HSE06": [17.6, 19.6, 8.6, 4.6, 2.6, -7.1], "PBEsol": [17.2, 18.6, 8.9, 5.0, 1.8, -6.2]}, "relaxation_volume_Å3": {"r²SCAN": 16.1, "HSE06": 16.4, "PBEsol": 16.0}, "relaxation_volume_with_the_Fermi_level_at_the_conduction_band_Å3": {"r²SCAN": 24.8, "HSE06": 25.7, "PBEsol": 24.2}}, "hop": {"largest_moves_between_its_ends": "Ca by (-1.3, -1.3, 1.3) Å", "barrier_eV": {"r²SCAN": 1.65, "HSE06": 1.62, "PBEsol": 1.56}, "migration_dipole_eV": {"r²SCAN": [7.6, 9.3, -1.4, 4.8, 2.1, -6.8], "HSE06": [7.5, 9.6, -1.4, 4.6, 2.6, -7.1], "PBEsol": [7.4, 8.8, -0.8, 5.0, 1.8, -6.2]}, "migration_volume_Å3": {"r²SCAN": 5.6, "HSE06": 5.6, "PBEsol": 5.6}, "slopes_of_the_barrier": {"meV_per_%_of_biaxial_strain": {"(0 0 1)": {"r²SCAN": -183, "HSE06": -186, "PBEsol": -171}, "(0 1 0)": {"r²SCAN": 32, "HSE06": 33, "PBEsol": 25}, "(1 0 0)": {"r²SCAN": -4, "HSE06": -8, "PBEsol": -4}}, "meV_per_%_of_strain_under_uniaxial_stress": {"[1 1 0]": {"r²SCAN": 7, "HSE06": 10, "PBEsol": 6}, "[1 -1 0]": {"r²SCAN": -154, "HSE06": -159, "PBEsol": -143}, "[1 0 -1]": {"r²SCAN": 38, "HSE06": 44, "PBEsol": 31}, "[1 0 1]": {"r²SCAN": -13, "HSE06": -18, "PBEsol": -11}, "[0 1 -1]": {"r²SCAN": 55, "HSE06": 52, "PBEsol": 58}, "[0 1 1]": {"r²SCAN": -58, "HSE06": -58, "PBEsol": -61}}}, "classical_rates_with_an_assumed_prefactor_of_1e13_per_s": {"at_400_°C": {"log10_of_hops_per_s": {"r²SCAN": 0.6, "HSE06": 0.9, "PBEsol": 1.3}, "factor_at_1_GPa_of_pressure": {"r²SCAN": 0.55, "HSE06": 0.54, "PBEsol": 0.55}, "range_of_the_methods_in_decades": 0.6}}}, "agreement_of_the_methods": "Each of the defect's volumes and slopes has 3 methods. Of the 14 that aren't close to zero, they agree on every sign, and their range is a median 9% of the largest size.", "series_in_r²SCAN": {"hydrostatic_pressure": {"volume_change_%": [-1.5, 0.0, 1.5], "pressure_GPa": [2.31, 0.0, -2.16], "lowest_form": {"mean_distance_from_Ca_to_its_6_nearest_O_Å": [2.31, 2.321, 2.332]}, "saddle": {"mean_distance_from_Ca_to_its_3_nearest_O_Å": [2.107, 2.113, 2.12]}, "barrier_eV": [1.728, 1.65, 1.572]}, "biaxial_strain_on_(0 0 1)_unless_another_is_named": {"strain_%": [-2.0, -1.0, 0.0, 1.0, 2.0], "stress_GPa": [-4.7, -2.29, 0.0, 2.16, 4.2], "volume_change_per_unit_strain": 0.99, "lowest_form": {"mean_distance_from_Ca_to_its_6_nearest_O_Å": [2.307, 2.314, 2.321, 2.329, 2.337]}, "saddle": {"plane": ["(0 1 0)", "(0 1 0)", null, "(0 0 1)", "(0 0 1)"], "mean_distance_from_Ca_to_its_3_nearest_O_Å": [2.124, 2.123, 2.113, 2.142, 2.16]}, "barrier_eV": [1.542, 1.605, 1.65, 1.441, 1.188]}, "uniaxial_stress_along_[1 1 0]_unless_another_is_named": {"strain_%": [-1.0, 0.0, 1.0], "stress_GPa": [-1.81, 0.0, 1.76], "volume_change_per_unit_strain": 0.4, "lowest_form": {"direction": ["[1 -1 0]", null, "[1 1 0]"], "mean_distance_from_Ca_to_its_6_nearest_O_Å": [2.318, 2.321, 2.324]}, "saddle": {"direction": ["[0 1 -1]", null, "[1 -1 0]"], "mean_distance_from_Ca_to_its_3_nearest_O_Å": [2.113, 2.113, 2.129]}, "barrier_eV": [1.593, 1.65, 1.495]}}, "run_times": ["r²SCAN relaxation and search for lower states of the perfect supercell, in the DFT code (160 atoms): 117 s on 16 vCPUs (AMD EPYC).", "r²SCAN relaxation and search for lower states, in the DFT code (161 atoms): 279 s on 16 vCPUs (Intel Xeon 6975P-C).", "r²SCAN relaxations and searches for lower states under strain of the perfect supercell, in the DFT code, 6 runs (160 atoms): 215 to 550 s each on 16 vCPUs (AMD EPYC).", "r²SCAN relaxations and searches for lower states under strain, in the DFT code (161 atoms): 1,843 s on 16 vCPUs (Intel Xeon 6975P-C).", "r²SCAN saddle search and search for lower states, in the DFT code (161 atoms): 807 s on 16 vCPUs (Intel Xeon 6975P-C).", "r²SCAN saddle searches and searches for lower states under strain, in the DFT code (161 atoms): 3,375 s on 16 vCPUs (Intel Xeon 6975P-C).", "HSE06 relaxation and search for lower states of the perfect supercell, in the DFT code (160 atoms): 39 s on one H200.", "HSE06 relaxation and search for lower states, in the DFT code (161 atoms): 37 s on one H100.", "HSE06 saddle search and search for lower states, in the DFT code (161 atoms): 44 s on one H100.", "PBEsol relaxation and search for lower states of the perfect supercell, in the DFT code (160 atoms): 136 s on 8 vCPUs (AMD EPYC).", "PBEsol relaxation and search for lower states, in the DFT code (161 atoms): 197 s on 8 vCPUs (AMD EPYC 9755).", "PBEsol saddle search and search for lower states, in the DFT code (161 atoms): 243 s on 8 vCPUs (AMD EPYC 9755)."]}